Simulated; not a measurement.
{"formula": "FeNiPt4", "space_group": "Cmmm", "property": "magnetic moments under pressure", "method": {"name": "r²SCAN, from cells of slightly less and more volume with the shape and atoms relaxed, at 0 K", "program": "dft", "known_error": "In our tests of r²SCAN on three strongly magnetic metals, the net moment's fall with pressure was within 12% of the measured one in two of them, but three times too small in YFe₂, and in 29 crystals whose d ln m/d ln V was 1 or more, another meta-GGA found no magnetic order in half, and typically differed by a factor of two in the rest."}, "notes": ["The values leave out spin–orbit coupling.", "The remaining notes are on the crystal's structure and ground state.", "r²SCAN can give a metal moments that are too large, or that the real one lacks, and can choose the wrong order."], "values": {"log_moment_slope_with_log_volume": 0.45, "hydrostatic_bulk_modulus_GPa": 241}, "structure": {"cell": {"a": 3.874, "b": 11.269, "c": 3.879}, "sites": [["Fe", "2a", 0, 0, 0], ["Ni", "2c", 0.5, 0, 0.5], ["Pt", "4i", 0, 0.3448, 0], ["Pt", "4j", 0, 0.1581, 0.5]], "relaxed_in": "r²SCAN", "starting_structure": "a guess, made by putting other elements into another crystal's structure, and relaxing or resizing it with learned potentials"}, "ground_state": {"method": "r²SCAN", "program": "dft", "energy_above_hull_meV_per_atom": 0, "magnetic_order": "ferromagnetic"}, "notes_on_the_results": {"notes": ["With 2% less and more volume (steps of 0.02 in ln V), and the shape and atoms relaxed, in the same magnetic order, the pressure changes by +5.07 and −4.56 GPa, which is a bulk modulus of 241 GPa. Each 1% of volume changes a by 0.30%, b by 0.40% and c by 0.31%.", "The integral of the spin density's size, which is 1.05 μB per atom, changes by −0.89% when squeezed and by +0.90% when stretched, so d ln m/d ln V is 0.45. The net moment changes by −0.045 and +0.046 μB per formula unit."]}, "run_times": {"this_property": ["r²SCAN relaxation in a fixed cell, 6 runs (6 atoms, 972 k-points, spin-polarised): from 14 s (1 step) to 24 s (3 steps) on 16 vCPUs (AMD EPYC), summing to 2.0 min."]}}